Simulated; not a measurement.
{"formula": "CaF2", "space_group": "Fm-3m", "property": "a dopant's or impurity's charge states, levels and formation energy", "of": {"defect": "Rh on Ca's site"}, "series": ["Guests on Ca's site in CaF2 (Fm-3m)", "Rh on Ca's site in different crystals"], "results": {"r²SCAN": {"method": {"name": "r²SCAN supercell at one k-point, searched from several starting structures in PBEsol, corrected for its size, and set against HSE06's band edges, with the energies of the states that are stable or nearly so from a larger supercell of 117 atoms", "program": "VASP 6.6.1 for the supercells and the alignment of the band edges, and our DFT code for the host's permittivities, gap in HSE06 and competing phases, with our own scripts for the search, the relaxations and the size correction", "known_error": "As it's run here, against 33 measured levels of 4d and 5d metals on a site (21 in Si or Ge), this method was 0.18 eV off on average, or 14% of the gap (35% at worst), and mostly too high, where guessing mid-gap is 26% off. Any that it didn't find in the gap (5) count as at its edge. That passed our mark. The tests of the method as it's run here weren't blind: the calculation, and our rules for which values count, were refined after results on those cases had been seen, though nothing was fitted to them. Formation energies were checked only for 8 interstitial 3d metals in Si, and were 0.43 eV (16%) from measured ones on average, and mostly too low.", "formation_energies": "They are VASP's, all lowered by 0.06 eV, which is our DFT code's difference from it on single points at a charge of 0, each with its own elements. That is because VASP's PAW files here are lighter. At a charge of +3 the shifted energy still lies about 0.22 eV above our DFT code's."}, "values": {"host_band_gap_in_HSE06_eV": 9.44, "stable_charges": [3, 2, 1, 0, -1, -2, -3, -5], "further_charges_may_be_stable": true, "transition_levels": [{"charges": "+3/+2", "above_valence_band_eV": 0.81, "below_conduction_band_eV": 8.63}, {"charges": "+2/+1", "above_valence_band_eV": 2.06, "below_conduction_band_eV": 7.38}, {"charges": "+1/0", "above_valence_band_eV": 3.32, "below_conduction_band_eV": 6.12}, {"charges": "0/-1", "above_valence_band_eV": 6.37, "below_conduction_band_eV": 3.07}, {"charges": "-1/-2", "above_valence_band_eV": 8.19, "below_conduction_band_eV": 1.26}, {"charges": "-2/-3", "above_valence_band_eV": 8.35, "below_conduction_band_eV": 1.1}, {"charges": "-3/-5", "above_valence_band_eV": 9.39, "below_conduction_band_eV": 0.06}], "formation_energy_with_fermi_level_at_valence_band_top_eV": {"+3": -5.46, "+2": -4.65, "+1": -2.58, "0": 0.74, "-1": 7.11, "-2": 15.3, "-3": 23.64, "-4": 33.14, "-5": 42.42}, "formation_energy_with_fermi_level_in_mid_gap_eV": 0.74, "growth_for_these_energies": {"favours_the_defect": "most", "chemical_potentials_from_elements_at_0_K_eV": {"Rh": 0.0, "Ca": -7.88}, "in_equilibrium_with": ["elemental Rh", "solid RhF₃ from the Materials Project"]}, "unpaired_electrons": {"+3": 0, "+2": 1, "+1": 0, "0": 3, "-1": 2, "-2": 1, "-3": 0, "-5": 0}, "capture_of_a_carrier": {"charge_before": -1, "captures": "hole", "zero_phonon_line_eV": 6.37, "relaxation_energy_eV": 1.77, "mean_phonon_energy_meV": 39, "huang_rhys_factor": 45.3, "classical_barrier_to_nonradiative_capture_eV": 3.0, "emission_peak_if_radiative_eV": 4.61, "emission_width_at_300_K_eV": 0.77}}, "bader_charges": {"method": "Bader's partition of r²SCAN's density in our DFT code, on VASP's structures and spins, in units of e. They are usually much smaller than formal charges.", "by_the_cell's_charge": {"+3": {"guest": 2.2, "atom_that_it_replaces": 1.69, "nearest_neighbours": [{"element": "F", "count": 8, "mean_charge": -0.61, "in_the_perfect_crystal": -0.85}]}, "+2": {"guest": 2.02, "atom_that_it_replaces": 1.69, "nearest_neighbours": [{"element": "F", "count": 6, "mean_charge": -0.66, "in_the_perfect_crystal": -0.85}]}, "+1": {"guest": 1.69, "atom_that_it_replaces": 1.69, "nearest_neighbours": [{"element": "F", "count": 6, "mean_charge": -0.72, "in_the_perfect_crystal": -0.85}]}, "0": {"guest": 1.42, "atom_that_it_replaces": 1.69, "nearest_neighbours": [{"element": "F", "count": 8, "mean_charge": -0.81, "in_the_perfect_crystal": -0.85}]}, "−1": {"guest": 0.79, "atom_that_it_replaces": 1.69, "nearest_neighbours": [{"element": "F", "count": 8, "mean_charge": -0.84, "in_the_perfect_crystal": -0.85}]}, "−2": {"guest": 0.1, "atom_that_it_replaces": 1.69, "nearest_neighbours": [{"element": "F", "count": 4, "mean_charge": -0.82, "in_the_perfect_crystal": -0.85}]}, "−3": {"guest": -0.53, "atom_that_it_replaces": 1.69, "nearest_neighbours": [{"element": "F", "count": 2, "mean_charge": -0.8, "in_the_perfect_crystal": -0.85}]}, "−5": {"guest": -1.7, "atom_that_it_replaces": 1.69, "nearest_neighbours": [{"element": "Ca", "count": 3, "mean_charge": 1.53, "in_the_perfect_crystal": 1.69}, {"element": "F", "count": 3, "mean_charge": -0.86, "in_the_perfect_crystal": -0.85}]}}}, "second_code": {"method": "Our DFT code repeated the stable states in r²SCAN as single points on VASP's structures and spins, with its own PAW files and its own energies of the elements. It then searched each for a lower electronic state, with the spin free and the atoms held. The structures, the band edges, any change in a larger supercell and any hydrogen-like estimate are taken from the first calculation, so those aren't checked.", "levels_above_valence_band": {"(+3/+2)": {"VASP_eV": 0.81, "dft_eV": 0.88, "difference_as_percent_of_the_gap": 0.7}, "(+2/+1)": {"VASP_eV": 2.06, "dft_eV": 2.15, "difference_as_percent_of_the_gap": 0.9}, "(+1/0)": {"VASP_eV": 3.32, "dft_eV": 3.39, "difference_as_percent_of_the_gap": 0.8}, "(0/−1)": {"VASP_eV": 6.37, "dft_eV": 6.3, "difference_as_percent_of_the_gap": -0.8}, "(−1/−2)": {"VASP_eV": 8.19, "dft_eV": 8.13, "difference_as_percent_of_the_gap": -0.6}, "(−2/−3)": {"VASP_eV": 8.35, "dft_eV": 8.33, "difference_as_percent_of_the_gap": -0.2}, "(−3/−5)": {"VASP_eV": 9.39, "dft_eV": 9.36, "difference_as_percent_of_the_gap": -0.3}}, "formation_energy_from_the_elements_in_mid_gap": {"VASP_eV": 8.67, "dft_eV": 8.62, "difference_as_percent": -0.6}, "search_by_charge": {"+3": "It found no state more than 0.05 eV lower.", "+2": "It found no state more than 0.05 eV lower.", "+1": "It found no state more than 0.05 eV lower.", "0": "It found no state more than 0.05 eV lower.", "−1": "It found no state more than 0.05 eV lower.", "−2": "It found no state more than 0.05 eV lower.", "−3": "It found no state more than 0.05 eV lower.", "−5": "It found no state more than 0.05 eV lower."}}, "g0w0": {"method": "Our DFT code ran G₀W₀ from r²SCAN, without spin–orbit coupling, on the host's own cell, with a k-mesh of 4×4×4, and on the defect's closed shells, with the supercell's 60 sites and one k-point. A closed shell's quasiparticle gives the level with the atoms held, and our own code corrects that for the cell's size, taking its charge as a point. VASP's energy of the relaxation that follows is added where an electron leaves, and subtracted where one arrives. A level that takes several electrons at once is the mean of its steps. These levels weren't converged in the cell's size or checked against measurements, and a d or f level can depend strongly on the functional from which G₀W₀ starts.", "host's_gap_eV": 11.57, "levels": {"(+3/+2)": {"r²SCAN's_level_as_percent_of_HSE06's_gap": 9, "G₀W₀'s_level_above_its_valence_band_eV": 1.81, "as_percent_of_its_gap": 16, "steps": [{"from_charge": 3, "to_charge": 2, "G₀W₀'s_level_with_the_atoms_held_eV": 3.83, "r²SCAN's_relaxation_energy_eV": 1.95, "change_in_a_larger_supercell_eV": -0.06}]}, "(+2/+1)": {"r²SCAN's_level_as_percent_of_HSE06's_gap": 22, "G₀W₀'s_level_above_its_valence_band_eV": 3.31, "as_percent_of_its_gap": 29, "steps": [{"from_charge": 1, "to_charge": 2, "G₀W₀'s_level_with_the_atoms_held_eV": 1.94, "r²SCAN's_relaxation_energy_eV": 1.34, "change_in_a_larger_supercell_eV": 0.04}]}, "(−2/−3)": {"r²SCAN's_level_as_percent_of_HSE06's_gap": 88, "G₀W₀'s_level_above_its_valence_band_eV": 10.08, "as_percent_of_its_gap": 87, "steps": [{"from_charge": -3, "to_charge": -2, "G₀W₀'s_level_with_the_atoms_held_eV": 8.29, "r²SCAN's_relaxation_energy_eV": 1.57, "change_in_a_larger_supercell_eV": 0.23}]}, "(−3/−5)": {"r²SCAN's_level_as_percent_of_HSE06's_gap": 99, "G₀W₀'s_level_above_its_valence_band_eV": 11.28, "as_percent_of_its_gap": 97, "steps": [{"from_charge": -3, "to_charge": -4, "G₀W₀'s_level_with_the_atoms_held_eV": 13.27, "r²SCAN's_relaxation_energy_eV": 1.86, "change_in_a_larger_supercell_eV": -0.04}, {"from_charge": -5, "to_charge": -4, "G₀W₀'s_level_with_the_atoms_held_eV": 10.08, "r²SCAN's_relaxation_energy_eV": 0.9, "change_in_a_larger_supercell_eV": 0.2}]}}}}, "HSE06": {"method": {"name": "HSE06 supercell at one k-point, with the atoms relaxed from where r²SCAN left them after a search in PBEsol, and also from where the other hybrid did, and corrected for its size, with r²SCAN's changes of energy in a larger supercell of 117 atoms", "program": "Our DFT code, after the semilocal runs in VASP 6.6.1, with our own scripts for the search, the relaxations and the size correction", "known_error": "As it's run here, against 33 measured levels of 4d and 5d metals on a site (21 in Si or Ge), this method was 0.12 eV off on average, or 10% of the gap (32% at worst), and mostly too high, where guessing mid-gap is 26% off. Any that it didn't find in the gap (6) count as at its edge. That passed our mark. The tests of the method as it's run here weren't blind: the calculation, and our rules for which values count, were refined after results on those cases had been seen, though nothing was fitted to them."}, "values": {"host_band_gap_eV": 9.44, "stable_charges": [3, 2, 1, 0, -1, -2, -3], "further_charges_may_be_stable": true, "transition_levels": [{"charges": "+3/+2", "above_valence_band_eV": 0.74, "below_conduction_band_eV": 8.7}, {"charges": "+2/+1", "above_valence_band_eV": 1.88, "below_conduction_band_eV": 7.56}, {"charges": "+1/0", "above_valence_band_eV": 3.44, "below_conduction_band_eV": 6.0}, {"charges": "0/-1", "above_valence_band_eV": 6.22, "below_conduction_band_eV": 3.22}, {"charges": "-1/-2", "above_valence_band_eV": 8.26, "below_conduction_band_eV": 1.19}, {"charges": "-2/-3", "above_valence_band_eV": 8.65, "below_conduction_band_eV": 0.79}], "capture_of_a_carrier": {"charge_before": -1, "captures": "hole", "zero_phonon_line_eV": 6.22, "relaxation_energy_eV": 1.9, "mean_phonon_energy_meV": 41, "huang_rhys_factor": 46.7, "classical_barrier_to_nonradiative_capture_eV": 2.46, "emission_peak_if_radiative_eV": 4.32, "emission_width_at_300_K_eV": 0.81}}}, "DD-RSH-CAM": {"method": {"name": "DD-RSH-CAM supercell at one k-point, with the atoms relaxed from where r²SCAN left them after a search in PBEsol, and also from where the other hybrid did, and corrected for its size, with r²SCAN's changes of energy in a larger supercell of 117 atoms", "program": "Our DFT code, after the semilocal runs in VASP 6.6.1, with our own scripts for the search, the relaxations and the size correction", "known_error": "As it's run here, against 31 measured levels of 4d and 5d metals on a site (21 in Si or Ge), this method was 0.17 eV off on average, or 13% of the gap (32% at worst), and mostly too high, where guessing mid-gap is 25% off. Any that it didn't find in the gap (6) count as at its edge. That passed our mark. It gave no value for 2 more. The tests of the method as it's run here weren't blind: the calculation, and our rules for which values count, were refined after results on those cases had been seen, though nothing was fitted to them."}, "values": {"host_band_gap_eV": 13.34, "stable_charges": [3, 2, 1, 0, -1, -2, -3, -4, -5], "further_charges_may_be_stable": true, "transition_levels": [{"charges": "+3/+2", "above_valence_band_eV": 2.25, "below_conduction_band_eV": 11.1}, {"charges": "+2/+1", "above_valence_band_eV": 4.16, "below_conduction_band_eV": 9.18}, {"charges": "+1/0", "above_valence_band_eV": 5.46, "below_conduction_band_eV": 7.88}, {"charges": "0/-1", "above_valence_band_eV": 9.16, "below_conduction_band_eV": 4.18}, {"charges": "-1/-2", "above_valence_band_eV": 11.62, "below_conduction_band_eV": 1.72}, {"charges": "-2/-3", "above_valence_band_eV": 12.22, "below_conduction_band_eV": 1.12}, {"charges": "-3/-4", "above_valence_band_eV": 12.26, "below_conduction_band_eV": 1.09}, {"charges": "-4/-5", "above_valence_band_eV": 13.22, "below_conduction_band_eV": 0.12}], "capture_of_a_carrier": {"charge_before": -1, "captures": "hole", "zero_phonon_line_eV": 9.16, "relaxation_energy_eV": 2.13, "mean_phonon_energy_meV": 41, "huang_rhys_factor": 51.7, "classical_barrier_to_nonradiative_capture_eV": 5.82, "emission_peak_if_radiative_eV": 7.04, "emission_width_at_300_K_eV": 0.86}}}}, "agreement": "The functionals r²SCAN, HSE06 and DD-RSH-CAM agree that this defect can turn positive (a donor level) or negative (an acceptor level), but not on its charges: in r²SCAN it is stable at a charge of +3, +2, +1, 0, −1, −2, −3 and −5; in HSE06 at +3, +2, +1, 0, −1, −2 and −3; in DD-RSH-CAM at +3, +2, +1, 0, −1, −2, −3, −4 and −5. A level counts here however deep it is, and needn't dope the crystal. Further charges may be stable in each. Of the levels that can be compared, (+2/+1) differs most: r²SCAN, HSE06 and DD-RSH-CAM put it 22%, 20% and 31% of the way up their gaps, and differ by 11% of the gap. These results aren't independent: the hybrids start from r²SCAN's structures and spins, or from each other's, and try no other charge, and r²SCAN takes HSE06's band edges.", "formation_energy_from_the_elements_in_mid_gap": {"about": "The guest comes from its element at 0 K, and any atom that it replaces returns to its own, so no compound limits their chemical potentials. The Fermi level is in the middle of HSE06's gap, and each method has its own lowest charge there. The elements have r²SCAN's structures and magnetic orders in each method, but for weak moments and moves worth under 0.05 eV, and any change that r²SCAN found in a larger supercell is added in each. Unless it's noted otherwise, the r²SCAN and rev-vdW-DF2 values are VASP's, shifted by our DFT code's difference from it on single points in r²SCAN. The HSE06 value comes from the same code and supercells as its levels, with no dispersion forces. The rev-vdW-DF2 value comes from single points in VASP on r²SCAN's structures and spins, at each charge within 0.5 eV of the lowest in r²SCAN. HSE06's and rev-vdW-DF2's formation energies haven't been checked against measurements. HSE06's value rests on elemental Rh, and a hybrid is poorly suited to a metal with partly filled d bands.", "r²SCAN": {"program": "VASP, shifted towards our DFT code", "charge": 0, "energy_eV": 8.62}, "HSE06": {"program": "our DFT code", "charge": 0, "energy_eV": 7.9, "by_charge_with_fermi_level_at_valence_band_top_eV": {"+3": 1.83, "+2": 2.57, "+1": 4.45, "0": 7.9, "−1": 14.12, "−2": 22.37, "−3": 31.02}}, "rev-vdW-DF2": {"program": "VASP, shifted towards our DFT code", "charge": 0, "energy_eV": 9.39}, "agreement": {"on_the_sign": "they agree", "spread_eV": 1.49, "spread_as_percent_of_the_mean_size": 17}}, "explaining_quantities": {"about": "These are for the first supercell, and the charges that came out stable, except those whose energy is only an estimate. Each functional relaxes from the last one's structure, and stops once it's predicted to gain under 8 meV more (16 in r²SCAN, after its first step), so distances may be a few hundredths of an Å off its own minimum, or still the last one's. One k-point can split bonds that should be equal, by as much as 6% for a soft centre in a narrow gap, and so a splitting of that size doesn't show a real distortion. A guest's move off its site may be false too. Orbitals are Kohn–Sham ones at the supercell's one k-point, which misses the band edges, and count from that functional's own valence-band top with no correction for the cell's charge, so they aren't transition levels. The nearest atoms needn't all be bonded.", "host_band_edges_on_r²SCAN's_structure_with_the_mean_potentials_aligned": {"r²SCAN": {"valence_band_top_eV": 0.0, "conduction_band_bottom_eV": 8.04}, "HSE06": {"valence_band_top_eV": -1.04, "conduction_band_bottom_eV": 8.41}}, "host_static_permittivity_in_r²SCAN_principal_values": [7.2, 7.2, 7.2], "r²SCAN": {"moments_and_shares": "within VASP's atomic spheres", "nearest_atoms_of_the_replaced_atom_Å": {"F": [2.35, 2.35, 2.35, 2.35, 2.35, 2.35, 2.35, 2.35]}, "by_charge": {"+3": {"nearest_atoms_Å": {"F": [2.01, 2.01, 2.01, 2.01, 2.01, 2.01, 2.01, 2.01]}, "guest_off_its_site_Å": 0.0, "largest_move_of_a_host_atom_Å": 0.35, "the_cell's_moment_μB": 0, "highest_filled_orbital": {"eV": -0.26, "percent_on_the_guest": 0}, "lowest_empty_orbital": {"eV": 1.64, "percent_on_the_guest": 59}}, "+2": {"nearest_atoms_Å": {"F": [1.99, 1.99, 1.99, 1.99, 2.0, 2.0, 2.45, 2.46]}, "guest_off_its_site_Å": 0.01, "largest_move_of_a_host_atom_Å": 0.39, "the_cell's_moment_μB": 1, "moment_on_the_guest_μB": 0.78, "highest_filled_orbital": {"eV": 0.21, "percent_on_the_guest": 47}, "lowest_empty_orbital": {"eV": 1.79, "percent_on_the_guest": 74}}, "+1": {"nearest_atoms_Å": {"F": [2.03, 2.03, 2.03, 2.03, 2.03, 2.04, 2.81, 2.82]}, "guest_off_its_site_Å": 0.0, "largest_move_of_a_host_atom_Å": 0.46, "the_cell's_moment_μB": 0, "highest_filled_orbital": {"eV": 1.88, "percent_on_the_guest": 83}, "lowest_empty_orbital": {"eV": 4.13, "percent_on_the_guest": 74}}, "0": {"no_atom_moved_in_this_functional": true, "nearest_atoms_Å": {"F": [2.33, 2.33, 2.33, 2.33, 2.33, 2.33, 2.33, 2.33]}, "guest_off_its_site_Å": 0.0, "largest_move_of_a_host_atom_Å": 0.03, "the_cell's_moment_μB": 3, "moment_on_the_guest_μB": 2.63, "highest_filled_orbital": {"eV": 2.61, "percent_on_the_guest": 93}, "lowest_empty_orbital": {"eV": 5.0, "percent_on_the_guest": 88}}, "-1": {"nearest_atoms_Å": {"F": [2.41, 2.41, 2.42, 2.42, 2.42, 2.42, 2.74, 2.74]}, "guest_off_its_site_Å": 0.0, "largest_move_of_a_host_atom_Å": 0.39, "the_cell's_moment_μB": 2, "moment_on_the_guest_μB": 1.87, "highest_filled_orbital": {"eV": 5.46, "percent_on_the_guest": 95}, "lowest_empty_orbital": {"eV": 7.27, "percent_on_the_guest": 93}}, "-2": {"nearest_atoms_Å": {"F": [2.26, 2.26, 2.26, 2.26], "Ca": [3.06, 3.06, 3.07, 3.07]}, "guest_off_its_site_Å": 1.24, "largest_move_of_a_host_atom_Å": 0.35, "the_cell's_moment_μB": 1, "moment_on_the_guest_μB": 1.1, "highest_filled_orbital": {"eV": 5.8, "percent_on_the_guest": 92}, "lowest_empty_orbital": {"eV": 8.23, "percent_on_the_guest": 48}}, "-3": {"nearest_atoms_Å": {"F": [2.08, 2.13, 3.07, 3.08, 3.17], "Ca": [2.64, 2.84, 2.87]}, "guest_off_its_site_Å": 1.31, "largest_move_of_a_host_atom_Å": 1.92, "the_cell's_moment_μB": 0, "highest_filled_orbital": {"eV": 5.53, "percent_on_the_guest": 92}, "lowest_empty_orbital": {"eV": 8.2, "percent_on_the_guest": 61}}, "-5": {"nearest_atoms_Å": {"Ca": [2.58, 2.96, 3.1, 3.15, 3.19], "F": [2.9, 2.99, 3.1, 3.16]}, "guest_off_its_site_Å": 1.26, "largest_move_of_a_host_atom_Å": 2.08, "the_cell's_moment_μB": 0, "highest_filled_orbital": {"eV": 6.02, "percent_on_the_guest": 93}, "lowest_empty_orbital": {"eV": 7.95, "percent_on_the_guest": 27}}}}, "HSE06": {"moments_and_shares": "Hirshfeld's and Voronoi's, in our DFT code", "nearest_atoms_of_the_replaced_atom_Å": {"F": [2.35, 2.35, 2.35, 2.35, 2.35, 2.35, 2.35, 2.35]}, "by_charge": {"+3": {"nearest_atoms_Å": {"F": [1.98, 1.98, 1.99, 1.99, 1.99, 1.99, 1.99, 1.99]}, "guest_off_its_site_Å": 0.01, "largest_move_of_a_host_atom_Å": 0.37, "the_cell's_moment_μB": 0, "highest_filled_orbital": {"eV": -0.2, "percent_on_the_guest": 0}, "lowest_empty_orbital": {"eV": 3.76, "percent_on_the_guest": 55}}, "+2": {"nearest_atoms_Å": {"F": [1.96, 1.96, 1.97, 1.97, 1.97, 1.97, 2.5, 2.51]}, "guest_off_its_site_Å": 0.0, "largest_move_of_a_host_atom_Å": 0.43, "the_cell's_moment_μB": 1, "moment_on_the_guest_μB": 0.8, "highest_filled_orbital": {"eV": 0.19, "percent_on_the_guest": 29}, "lowest_empty_orbital": {"eV": 3.49, "percent_on_the_guest": 72}}, "+1": {"nearest_atoms_Å": {"F": [2.0, 2.0, 2.01, 2.01, 2.01, 2.01, 2.88, 2.88]}, "guest_off_its_site_Å": 0.0, "largest_move_of_a_host_atom_Å": 0.53, "the_cell's_moment_μB": 0, "highest_filled_orbital": {"eV": 1.87, "percent_on_the_guest": 75}, "lowest_empty_orbital": {"eV": 6.36, "percent_on_the_guest": 66}}, "0": {"no_atom_moved_in_this_functional": true, "nearest_atoms_Å": {"F": [2.33, 2.33, 2.33, 2.33, 2.33, 2.33, 2.33, 2.33]}, "guest_off_its_site_Å": 0.0, "largest_move_of_a_host_atom_Å": 0.03, "the_cell's_moment_μB": 3, "moment_on_the_guest_μB": 2.57, "highest_filled_orbital": {"eV": 2.39, "percent_on_the_guest": 86}, "lowest_empty_orbital": {"eV": 6.87, "percent_on_the_guest": 82}}, "-1": {"nearest_atoms_Å": {"F": [2.43, 2.43, 2.44, 2.44, 2.44, 2.44, 2.73, 2.73]}, "guest_off_its_site_Å": 0.0, "largest_move_of_a_host_atom_Å": 0.38, "the_cell's_moment_μB": 2, "moment_on_the_guest_μB": 1.82, "highest_filled_orbital": {"eV": 5.29, "percent_on_the_guest": 88}, "lowest_empty_orbital": {"eV": 9.02, "percent_on_the_guest": 84}}, "-2": {"nearest_atoms_Å": {"F": [2.26, 2.26, 2.27, 2.27], "Ca": [3.05, 3.05, 3.05, 3.06]}, "guest_off_its_site_Å": 1.26, "largest_move_of_a_host_atom_Å": 0.37, "the_cell's_moment_μB": 1, "moment_on_the_guest_μB": 0.97, "highest_filled_orbital": {"eV": 6.27, "percent_on_the_guest": 81}, "lowest_empty_orbital": {"eV": 9.62, "percent_on_the_guest": 25}}, "-3": {"nearest_atoms_Å": {"F": [2.06, 2.12, 3.08, 3.08, 3.17], "Ca": [2.67, 2.84, 2.87]}, "guest_off_its_site_Å": 1.29, "largest_move_of_a_host_atom_Å": 1.9, "the_cell's_moment_μB": 0, "highest_filled_orbital": {"eV": 6.19, "percent_on_the_guest": 71}, "lowest_empty_orbital": {"eV": 9.79, "percent_on_the_guest": 27}}}}, "DD-RSH-CAM": {"moments_and_shares": "Hirshfeld's and Voronoi's, in our DFT code", "nearest_atoms_of_the_replaced_atom_Å": {"F": [2.35, 2.35, 2.35, 2.35, 2.35, 2.35, 2.35, 2.35]}, "by_charge": {"+3": {"nearest_atoms_Å": {"F": [1.94, 1.94, 1.94, 1.94, 1.94, 1.94, 1.94, 1.94]}, "guest_off_its_site_Å": 0.0, "largest_move_of_a_host_atom_Å": 0.41, "the_cell's_moment_μB": 0, "highest_filled_orbital": {"eV": -0.21, "percent_on_the_guest": 0}, "lowest_empty_orbital": {"eV": 8.2, "percent_on_the_guest": 58}}, "+2": {"nearest_atoms_Å": {"F": [1.89, 1.9, 1.9, 1.9, 1.9, 1.91, 2.77, 2.77]}, "guest_off_its_site_Å": 0.01, "largest_move_of_a_host_atom_Å": 0.55, "the_cell's_moment_μB": 1, "moment_on_the_guest_μB": 0.91, "highest_filled_orbital": {"eV": 0.13, "percent_on_the_guest": 11}, "lowest_empty_orbital": {"eV": 7.86, "percent_on_the_guest": 79}}, "+1": {"nearest_atoms_Å": {"F": [1.97, 1.97, 1.97, 1.98, 1.97, 1.98, 2.92, 2.92]}, "guest_off_its_site_Å": 0.0, "largest_move_of_a_host_atom_Å": 0.57, "the_cell's_moment_μB": 0, "highest_filled_orbital": {"eV": 1.77, "percent_on_the_guest": 74}, "lowest_empty_orbital": {"eV": 11.44, "percent_on_the_guest": 68}}, "0": {"no_atom_moved_in_this_functional": true, "nearest_atoms_Å": {"F": [2.33, 2.33, 2.33, 2.33, 2.33, 2.33, 2.33, 2.33]}, "guest_off_its_site_Å": 0.0, "largest_move_of_a_host_atom_Å": 0.03, "the_cell's_moment_μB": 3, "moment_on_the_guest_μB": 2.68, "highest_filled_orbital": {"eV": 2.42, "percent_on_the_guest": 87}, "lowest_empty_orbital": {"eV": 12.07, "percent_on_the_guest": 82}}, "-1": {"nearest_atoms_Å": {"F": [2.45, 2.45, 2.46, 2.46, 2.46, 2.46, 2.73, 2.73]}, "guest_off_its_site_Å": 0.0, "largest_move_of_a_host_atom_Å": 0.38, "the_cell's_moment_μB": 2, "moment_on_the_guest_μB": 1.86, "highest_filled_orbital": {"eV": 5.81, "percent_on_the_guest": 89}, "lowest_empty_orbital": {"eV": 13.51, "percent_on_the_guest": 18}}, "-2": {"nearest_atoms_Å": {"F": [2.28, 2.28, 2.28, 2.29], "Ca": [3.06, 3.07, 3.06, 3.07]}, "guest_off_its_site_Å": 1.24, "largest_move_of_a_host_atom_Å": 0.39, "the_cell's_moment_μB": 1, "moment_on_the_guest_μB": 1.05, "highest_filled_orbital": {"eV": 7.97, "percent_on_the_guest": 79}, "lowest_empty_orbital": {"eV": 13.54, "percent_on_the_guest": 21}}, "-3": {"nearest_atoms_Å": {"F": [2.05, 2.1, 3.11, 3.12, 3.22], "Ca": [2.72, 2.88, 2.91]}, "guest_off_its_site_Å": 1.26, "largest_move_of_a_host_atom_Å": 1.87, "the_cell's_moment_μB": 0, "highest_filled_orbital": {"eV": 8.16, "percent_on_the_guest": 64}, "lowest_empty_orbital": {"eV": 13.86, "percent_on_the_guest": 14}}, "-4": {"nearest_atoms_Å": {"F": [2.49, 3.07, 3.15, 3.16, 3.17], "Ca": [2.8, 2.96, 3.0]}, "guest_off_its_site_Å": 1.11, "largest_move_of_a_host_atom_Å": 2.16, "the_cell's_moment_μB": 1, "moment_on_the_guest_μB": 1.02, "highest_filled_orbital": {"eV": 8.74, "percent_on_the_guest": 47}, "lowest_empty_orbital": {"eV": 13.68, "percent_on_the_guest": 30}}, "-5": {"nearest_atoms_Å": {"Ca": [2.62, 2.97, 3.1, 3.16, 3.21], "F": [2.97, 3.08, 3.14, 3.21]}, "guest_off_its_site_Å": 1.22, "largest_move_of_a_host_atom_Å": 2.03, "the_cell's_moment_μB": 0, "highest_filled_orbital": {"eV": 8.69, "percent_on_the_guest": 49}, "lowest_empty_orbital": {"eV": 13.21, "percent_on_the_guest": 22}}}}}, "structure": {"host": {"relaxed_in": "r²SCAN", "relaxed_by": "our DFT code", "cell": {"a": 5.438}, "sites": [["Ca", "4a", 0, 0, 0], ["F", "8c", 0.25, 0.25, 0.25]], "starting_structure": "a measured one from the Crystallography Open Database"}, "defect_in_r²SCAN": {"supercell_vectors_Å": [[-2.719, 5.438, 8.157], [8.157, 5.438, 2.719], [-8.157, 5.438, -2.719]], "the_16_nearest_atoms_from_the_guest_by_charge_Å": {"+3": [["F", 1.15, 1.16, 1.16], ["F", 1.16, 1.16, -1.16], ["F", -1.16, 1.16, -1.16], ["F", 1.15, -1.17, 1.16], ["F", 1.16, -1.17, -1.16], ["F", -1.16, -1.17, -1.16], ["F", -1.16, -1.17, 1.16], ["F", -1.16, 1.16, 1.16], ["Ca", 2.79, 0.0, -2.75], ["Ca", 2.75, 0.0, 2.8], ["Ca", -2.75, 0.0, -2.79], ["Ca", -2.8, -0.01, 2.75], ["Ca", 2.76, 2.79, -0.02], ["Ca", -0.02, 2.79, -2.76], ["Ca", 0.02, 2.79, 2.77], ["Ca", -2.77, 2.79, 0.02]], "+2": [["F", 1.21, -1.03, -1.2], ["F", -1.2, 1.05, 1.19], ["F", -1.19, -1.19, -1.07], ["F", 1.06, -1.19, 1.19], ["F", -1.06, 1.21, -1.19], ["F", 1.19, 1.21, 1.06], ["F", -1.41, -1.44, 1.4], ["F", 1.41, 1.45, -1.4], ["Ca", -0.04, -2.76, 2.72], ["Ca", -2.76, -0.06, 2.73], ["Ca", 2.75, -2.75, -0.02], ["Ca", 2.76, 0.08, -2.73], ["Ca", 0.04, 2.78, -2.72], ["Ca", -2.74, 2.77, 0.02], ["Ca", -2.74, 0.01, -2.78], ["Ca", 2.74, 0.01, 2.77]], "+1": [["F", 1.25, 1.0, 1.25], ["F", -1.25, -0.99, -1.26], ["F", -1.01, -1.25, 1.24], ["F", 1.24, -1.25, -1.02], ["F", 1.01, 1.26, -1.24], ["F", -1.24, 1.25, 1.02], ["F", 1.6, -1.64, 1.62], ["F", -1.61, 1.65, -1.62], ["Ca", -0.01, -2.7, -2.72], ["Ca", 0.01, 2.71, 2.72], ["Ca", 2.73, -0.01, -2.71], ["Ca", -2.73, 0.01, 2.71], ["Ca", -2.73, -2.72, 0.01], ["Ca", 2.73, 2.74, -0.01], ["Ca", 2.74, -2.76, 0.06], ["Ca", 2.75, -0.08, 2.75]], "0": [["F", -1.34, -1.34, 1.34], ["F", 1.34, -1.34, 1.34], ["F", -1.34, 1.35, -1.34], ["F", -1.34, -1.34, -1.35], ["F", 1.34, 1.35, 1.34], ["F", 1.34, -1.34, -1.35], ["F", 1.34, 1.35, -1.35], ["F", -1.34, 1.35, 1.35], ["Ca", -2.71, -2.71, 0.0], ["Ca", 2.71, -2.71, 0.0], ["Ca", 0.0, -2.71, -2.71], ["Ca", -2.71, 2.71, 0.0], ["Ca", 0.0, 2.71, 2.71], ["Ca", -2.71, 0.0, 2.71], ["Ca", 2.71, 2.71, 0.0], ["Ca", 2.71, 0.0, 2.71]], "-1": [["F", 1.42, -1.35, -1.41], ["F", -1.42, 1.35, 1.41], ["F", -1.36, 1.41, -1.42], ["F", 1.36, -1.41, 1.42], ["F", 1.41, 1.41, 1.37], ["F", -1.42, -1.41, -1.37], ["F", 1.59, 1.58, -1.58], ["F", -1.59, -1.58, 1.58], ["Ca", -2.7, 2.69, -0.01], ["Ca", -0.01, 2.69, 2.7], ["Ca", 0.01, -2.69, -2.7], ["Ca", 2.7, -2.69, 0.01], ["Ca", 2.7, 0.0, 2.7], ["Ca", -2.7, 0.0, -2.7], ["Ca", -0.02, -2.72, 2.72], ["Ca", 0.02, 2.72, -2.72]], "-2": [["F", 1.6, 1.57, -0.23], ["F", -1.6, -1.58, -0.23], ["F", 1.6, -1.58, -0.24], ["F", -1.6, 1.58, -0.24], ["Ca", 0.01, 2.68, -1.49], ["Ca", 0.01, -2.68, -1.49], ["Ca", 2.67, 0.0, -1.5], ["Ca", -2.69, 0.0, -1.48], ["F", 1.49, 1.48, 2.72], ["F", 1.49, -1.48, 2.72], ["F", -1.51, -1.48, 2.71], ["F", -1.51, 1.48, 2.71], ["F", -1.4, -1.38, -2.92], ["F", -1.4, 1.38, -2.92], ["F", 1.37, 1.39, -2.93], ["F", 1.37, -1.39, -2.93]], "-3": [["F", -0.66, -0.64, 1.86], ["F", 0.55, 0.56, -1.97], ["Ca", 1.83, 1.85, -0.45], ["Ca", 1.7, -0.82, 2.12], ["Ca", -0.9, 1.72, 2.11], ["F", 0.87, -2.67, 1.23], ["F", -2.72, 0.86, 1.15], ["F", 0.62, -2.36, -2.03], ["F", -2.42, 0.66, -2.0], ["F", 0.47, 3.23, 0.91], ["F", 3.3, 0.57, 0.87], ["F", -2.45, -2.36, 0.99], ["F", 0.55, 0.6, 3.67], ["F", 0.52, 3.25, -1.84], ["Ca", -0.89, 1.85, -3.17], ["F", 3.25, 0.53, -1.89]], "-5": [["Ca", -0.02, 1.89, -1.76], ["F", 1.54, -2.4, -0.55], ["Ca", 2.34, -0.59, -1.71], ["F", -1.72, -2.37, -0.61], ["Ca", -2.44, 1.79, 0.69], ["F", 1.52, 0.74, 2.61], ["Ca", 2.45, 1.81, 0.81], ["F", -1.69, 0.75, 2.57], ["Ca", -2.57, -0.66, -1.77], ["F", -2.49, 1.66, -1.63], ["F", 2.47, 1.78, -1.6], ["F", 1.42, -2.31, 2.41], ["F", 1.14, 0.57, -3.42], ["F", -1.61, -2.3, 2.38], ["F", -1.28, 3.46, -0.43], ["F", 1.32, 3.47, -0.26]]}}}, "notes": {"on all the methods": ["Charges from +3 to −5 were calculated, in a supercell of 60 atoms whose images lie 10.2 Å apart. There, at one mean-value k-point, away from Γ, VASP relaxed 145 defect structures with PBEsol, and then, with r²SCAN, the best at each charge that the defect held. A relaxation stops, often at its first step in the second functional, once it is predicted to gain under 4 meV more in the first or 8 meV in the second (16 after its first step), and that gain is counted. One that runs out of steps may have up to 50 meV left. The size correction (after Kumagai and Oba) uses a static permittivity of 7.2. Of the structures in PBEsol, 76 began from random distortions, at charges of +3, +2, +1, 0, −1, −2, −3, −4 and −5, and three of these came to no usable end. Where PBEsol left other forms near the best there, the lowest few were relaxed in r²SCAN too. Last, 24 in PBEsol began from the best structure of a nearby charge. That stage, with its finds carried to nearby charges, lowered the first supercell's own state by 0.08 eV at −3 and 0.24 eV at −5. Since the first supercell's size can decide between close structures, five more of them, at charges of +2, −3, −4 and −5, were relaxed in r²SCAN in a larger one too. No clearly lower state came of that.", "No charge more positive than +3 was calculated, though it may reach one, so a level may be missing, and the formation energy too high.", "Only the nearest neighbours are listed, so longer bonds may be left out.", "Every value leaves out spin–orbit coupling, which in r²SCAN hardly changes the host's gap.", "The host was relaxed with its symmetry kept. On a coarser k-mesh that both codes took, VASP's gap with the supercell's PAW files differs from our DFT code's in HSE06 by −0.006 eV (−0.1%), and in DD-RSH-CAM by −0.030 eV (−0.2%).", "DD-RSH-CAM's share of exact exchange comes from the electronic permittivity in r²SCAN, and wasn't made self-consistent. Fitted to the screening in the random-phase approximation on r²SCAN's bands, its inverse range is 1.51 Å⁻¹.", "The search can still miss a lower structure. In 91 settled defects of a random sample, twelve further random starting structures at each charge that they held lowered the least energy at some Fermi level by over 0.1 eV in 11, in r²SCAN's first supercell. The median of those falls was 0.4 eV (17% of the gap), and the largest 1.9 eV. Counting unstable charges too, 27 of 424 states fell by over 0.1 eV. This record's values include no such further random structures.", "At a charge of −3 and −5, the stage with random starts replaced the search's earlier state, for a gain of under 0.5 eV. That earlier state may not have gone on to any larger supercell or hybrid, where it could be the lower. ", "To scale any error here, 0.1 eV is 1.1% of this crystal's gap in HSE06. The tests and other runs of ours that the methods' notes cite mostly used earlier builds of the programs."], "on r²SCAN": ["Aligned by the mean electrostatic potential, HSE06's valence-band top lies 1.04 eV below r²SCAN's, and its conduction-band bottom 0.37 eV above r²SCAN's, whose gap is 8.04 eV with the supercell's settings. Unless it is said below, a deep level stays put while those edges move, so its depth changes by that edge's shift.", "With r²SCAN, VASP also relaxed the states that are stable or nearly so in a larger supercell, of 117 atoms whose images lie 12.8 Å apart, and corrected them likewise. That changed their energies by +0.08 eV at +3, +0.02 eV at +2, +0.05 eV at +1, 0.00 eV at 0, 0.00 eV at −1, 0.00 eV at −2, +0.23 eV at −3, +0.19 eV at −4 and +0.39 eV at −5. The results include those changes, while the structures and the relaxation that follows a capture are the first cell's. Any other charge takes the change of the nearest one that was repeated. Counting from the valence-band top, the first cell alone gave (+3/+2) at 0.87 eV; (+2/+1) at 2.03 eV; (+1/0) at 3.37 eV; (0/−1) at 6.37 eV; (−1/−3) at 8.15 eV; (−3/−5) at 9.31 eV. A still larger cell might move (−2/−3) by up to as much again, either way.", "The level (−3/−5) takes more than one electron at once (negative U), and there the charge −4 lies 0.11 eV higher.", "At a charge of +1, it has 6 F at 2.03 Å, where Ca had 8 F at 2.35 Å (of which 2 F are now 2.81 Å away). At a charge of 0, with three unpaired electrons and 88% of the atoms' spin on one Rh, it has 8 F at 2.33 Å, where Ca had 8 F at 2.35 Å. At a charge of +2, with one unpaired electron and 78% of the atoms' spin on one Rh, it has 8 F at 1.99 to 2.46 Å, where Ca had 8 F at 2.35 Å. At a charge of +3, it has 8 F at 2.01 Å, where Ca had 8 F at 2.35 Å. At a charge of −1, with two unpaired electrons and 94% of the atoms' spin on one Rh, it has 8 F at 2.41 to 2.74 Å, where Ca had 8 F at 2.35 Å.", "At a charge of −1 the defect can capture a hole from the valence-band top, which frees 6.37 eV. The atoms then move, by 3.1 amu^½ Å in mass-weighted distance, and give 1.77 eV to phonons, so the emission peaks at 4.61 eV. Of that relaxation, 0.68 eV is the correction for the cell's size, mostly for the ions' polarisation beyond it. The motion and its forces are only those within the cell. By the forces that set off that motion, the phonons' mean energy is 39 meV, and so the Huang–Rhys factor is 45. That makes the band 0.62 eV wide at half its height in the cold, and 0.77 eV at 300 K. The two states' parabolas cross 3.0 eV up, which is the classical barrier to capture without light. Any error in HSE06's gap passes into these energies. Stiff modes rule the phonons' mean energy, so the Huang–Rhys factor is a lower bound. This isn't the light of a transition within Rh's own d or f shells, which wasn't calculated. The hole is taken from its band's edge, though by this method it first traps itself in this crystal, by 1.76 eV, which would lower the zero-phonon line by as much. In our tests of an earlier version of this method in GaN, emission peaks were 0.15 to 0.9 eV too low, or 4 to 26% of its gap.", "Where Rh has a partly filled d or f shell, its levels are less sure, since r²SCAN misplaces such a shell. That near the conduction-band bottom, and at so high a charge, (−3/−5) may not lie in the gap at all, given the error of the correction for the cell's size. At a charge of −5 the correction for the cell's size is 5.6 eV. It takes the charge as a point, and hasn't been tested here at so high a charge, so what rests on that state is less sure than usual. The search stops at a charge of −5, though the defect may have room for more electrons. So a level may be missing, and the formation energy too high where the Fermi level is high.", "F₂ is taken as no richer than at 1000 K and 1 bar, and all else is at 0 K. With the Fermi level less than 2.58 eV above the valence-band top, or less than 2.33 eV below the conduction-band bottom, its energy is below zero, so it would form until it had pushed the Fermi level back.", "The size correction reaches 5.6 eV in the first supercell, so the energy at a charge of +3, −3, −4 and −5 is less sure. The level (+3/+2) lies inside r²SCAN's own valence band, and would leave the gap if it moved with that edge to HSE06's. The level (−3/−5) lies inside r²SCAN's own conduction band, and would leave the gap if it moved with that edge to HSE06's. By this method, the last hole at a charge of +3 is bound hardly more deeply, if at all, than one that traps itself in the perfect crystal, which gains 1.76 eV with its self-interaction avoided. So it may belong or pass to the host, and that charge may not be stable. The charge −2 is stable by only 0.08 eV, which is within this method's error, so it may not be stable at all. Its structure at a charge of −2, −3 and −5 isn't described here, and may differ by bonds that are broken or made. HSE06 often makes so wide a gap too narrow, by a few tenths of an eV or, in the widest, by over 2 eV, so levels may lie further from one edge or both than is given, and one just inside the true gap may be missed. The edges' error also passes into the formation energies of charged states, and of those with a shallow or localised carrier.", "The chemical potentials rest on energies at 0 K in r²SCAN, by our DFT code, of the elements, the host and any competing phases, each relaxed within its symmetry and searched for lower magnetic states in small cells. Those phases were picked from lists of known and predicted crystals by earlier calculations and learned potentials' estimates, so one may have been missed. Unmeasured cells that seem to be only the host with a little of the guest weren't counted."], "on HSE06": ["Our DFT code then relaxed the perfect cell and ten of the defect's structures in HSE06, on the same lattice. The perfect cell's atoms hardly moved. The valence-band top is the perfect cell's highest level, moved by HSE06's step from its k-point to the true top, and the gap of 9.4 eV is HSE06's by our DFT code.", "At each structure's end our DFT code searched for a lower electronic state, with the net spin free. The atoms were held in that search, so it can miss a state that is lower only once they have moved. For the states that count it found none more than 0.03 eV lower.", "At a charge of +2 the defect was also relaxed from the structure and spin that it has in DD-RSH-CAM, which gave no clearly lower state that it holds tightly.", "With r²SCAN, VASP also relaxed the states that are stable or nearly so in a larger supercell, of 117 atoms whose images lie 12.8 Å apart, and corrected them likewise. That changed their energies by +0.08 eV at +3, +0.02 eV at +2, +0.05 eV at +1, 0.00 eV at 0, 0.00 eV at −1, 0.00 eV at −2, +0.23 eV at −3, +0.19 eV at −4 and +0.39 eV at −5. HSE06 wasn't run in that cell, and its energies at those charges are given the same changes. A still larger cell might move a level by up to as much again, either way. Any other charge takes the change of the nearest one that was repeated.", "As the Fermi level rises through the gap, the defect's charge goes from +3 to +2, then +1, then 0, then −1, then −2, then −3. (+3/+2) lies 0.74 eV above the valence-band top and 8.70 eV below the conduction-band bottom. (+2/+1) lies 1.88 eV above the valence-band top and 7.56 eV below the conduction-band bottom. (+1/0) lies 3.44 eV above the valence-band top and 6.00 eV below the conduction-band bottom. (0/−1) lies 6.22 eV above the valence-band top and 3.22 eV below the conduction-band bottom. (−1/−2) lies 8.26 eV above the valence-band top and 1.19 eV below the conduction-band bottom. (−2/−3) lies 8.65 eV above the valence-band top and 0.79 eV below the conduction-band bottom.", "Counting from the valence-band top, the study from r²SCAN's energies, in the same gap, has (+3/+2) at 0.81 eV; (+2/+1) at 2.06 eV; (+1/0) at 3.32 eV; (0/−1) at 6.37 eV; (−1/−2) at 8.19 eV; (−2/−3) at 8.35 eV; (−3/−5) at 9.39 eV.", "At a charge of +1, it has 6 F at 2.00 Å, where Ca had 8 F at 2.35 Å (of which 2 F are now 2.88 Å away). At a charge of +2, with one unpaired electron and 80% of the atoms' spin on one Rh, it has 8 F at 1.96 to 2.51 Å, where Ca had 8 F at 2.35 Å. At a charge of 0, with three unpaired electrons and 86% of the atoms' spin on one Rh, it has 8 F at 2.33 Å, where Ca had 8 F at 2.35 Å. At a charge of +3, it has 8 F at 1.99 Å, where Ca had 8 F at 2.35 Å. At a charge of −1, with two unpaired electrons and 91% of the atoms' spin on one Rh, it has 8 F at 2.43 to 2.73 Å, where Ca had 8 F at 2.35 Å.", "At a charge of −5 it can rearrange, but the best such structure that was found misses being stable by 0.28 eV where it comes nearest: it has 4 Ca at 2.59 to 3.14 Å and 4 F at 2.91 to 3.15 Å, where Ca had 8 F at 2.35 Å (of which 4 F are now 3.42 to 3.67 Å away), and lies 1.2 Å off the site, and 2 F atoms have moved 2.0 to 2.1 Å away from the defect's site.", "The defect's own relaxation in HSE06 gained 0.09 eV at +3, 0.07 eV at +2, 0.06 eV at +1, 0.00 eV at 0, 0.01 eV at −1, 0.03 eV at −2, 0.01 eV at −3, 0.06 eV at −4 and 0.02 eV at −5.", "At a charge of −1 the defect can capture a hole from the valence-band top, which frees 6.22 eV. The atoms then move, by 3.1 amu^½ Å in mass-weighted distance, and give 1.90 eV to phonons, so the emission peaks at 4.32 eV. Of that relaxation, 0.69 eV is the correction for the cell's size, mostly for the ions' polarisation beyond it. The motion and its forces are only those within the cell. By the forces that set off that motion, the phonons' mean energy is 41 meV, and so the Huang–Rhys factor is 47. That makes the band 0.65 eV wide at half its height in the cold, and 0.81 eV at 300 K. The two states' parabolas cross 2.5 eV up, which is the classical barrier to capture without light. Any error in HSE06's gap passes into these energies. Stiff modes rule the phonons' mean energy, so the Huang–Rhys factor is a lower bound. This isn't the light of a transition within Rh's own d or f shells, which wasn't calculated. This hybrid's light, as it's calculated here, wasn't checked against measurement.", "Where Rh has a partly filled d or f shell, its levels are less sure, since its starting structures and spins come from semilocal functionals, and a hybrid too can misplace such a shell.", "In the study in r²SCAN, the last hole at a charge of +3 is bound hardly more deeply, if at all, than one that traps itself in the perfect crystal, which gains 1.76 eV with its self-interaction avoided. So it may belong or pass to the host, and that charge may not be stable. HSE06 often makes so wide a gap too narrow, by a few tenths of an eV or, in the widest, by over 2 eV, so levels may lie further from one edge or both than is given, and one just inside the true gap may be missed.", "The search was cut short on the side of more negative charges, so one that isn't counted may be stable near the conduction band."], "on DD-RSH-CAM": ["Our DFT code then relaxed the perfect cell and ten of the defect's structures in DD-RSH-CAM, on the same lattice. The perfect cell's atoms hardly moved. The valence-band top is the perfect cell's highest level, moved by DD-RSH-CAM's step from its k-point to the true top, and the gap of 13.3 eV is DD-RSH-CAM's by our DFT code. DD-RSH-CAM's share of exact exchange falls from 100% at short range to 46% at long range, which is the inverse of the crystal's electronic permittivity, and is half way between at 0.3 Å.", "At each structure's end our DFT code searched for a lower electronic state, with the net spin free. The atoms were held in that search, so it can miss a state that is lower only once they have moved. For the states that count it found none more than 0.03 eV lower.", "At a charge of +2 the defect was also relaxed from the structure and spin that it has in HSE06, which gave no clearly lower state that it holds tightly.", "With r²SCAN, VASP also relaxed the states that are stable or nearly so in a larger supercell, of 117 atoms whose images lie 12.8 Å apart, and corrected them likewise. That changed their energies by +0.08 eV at +3, +0.02 eV at +2, +0.05 eV at +1, 0.00 eV at 0, 0.00 eV at −1, 0.00 eV at −2, +0.23 eV at −3, +0.19 eV at −4 and +0.39 eV at −5. DD-RSH-CAM wasn't run in that cell, and its energies at those charges are given the same changes. A still larger cell might move a level by up to as much again, either way. Any other charge takes the change of the nearest one that was repeated.", "As the Fermi level rises through the gap, the defect's charge goes from +3 to +2, then +1, then 0, then −1, then −2, then −3, then −4, then −5. (+3/+2) lies 2.25 eV above the valence-band top and 11.10 eV below the conduction-band bottom. (+2/+1) lies 4.16 eV above the valence-band top and 9.18 eV below the conduction-band bottom. (+1/0) lies 5.46 eV above the valence-band top and 7.88 eV below the conduction-band bottom. (0/−1) lies 9.16 eV above the valence-band top and 4.18 eV below the conduction-band bottom. (−1/−2) lies 11.62 eV above the valence-band top and 1.72 eV below the conduction-band bottom. (−2/−3) lies 12.22 eV above the valence-band top and 1.12 eV below the conduction-band bottom. (−3/−4) lies 12.26 eV above the valence-band top and 1.09 eV below the conduction-band bottom. (−4/−5) lies 13.22 eV above the valence-band top and 0.12 eV below the conduction-band bottom.", "Counting from the valence-band top, the study from r²SCAN's energies, in HSE06's gap of 9.4 eV, has (+3/+2) at 0.81 eV; (+2/+1) at 2.06 eV; (+1/0) at 3.32 eV; (0/−1) at 6.37 eV; (−1/−2) at 8.19 eV; (−2/−3) at 8.35 eV; (−3/−5) at 9.39 eV. That puts (+3/+2) 8.63 eV, (+2/+1) 7.38 eV, (+1/0) 6.12 eV, (0/−1) 3.07 eV, (−1/−2) 1.26 eV, (−2/−3) 1.10 eV and (−3/−5) 0.06 eV below HSE06's conduction-band bottom.", "At a charge of +1, it has 6 F at 1.97 Å, where Ca had 8 F at 2.35 Å (of which 2 F are now 2.92 Å away). At a charge of +2, with one unpaired electron and 91% of the atoms' spin on one Rh, it has 6 F at 1.90 Å, where Ca had 8 F at 2.35 Å (of which 2 F are now 2.77 Å away). At a charge of 0, with three unpaired electrons and 89% of the atoms' spin on one Rh, it has 8 F at 2.33 Å, where Ca had 8 F at 2.35 Å. At a charge of +3, it has 8 F at 1.94 Å, where Ca had 8 F at 2.35 Å. At a charge of −1, with two unpaired electrons and 93% of the atoms' spin on one Rh, it has 8 F at 2.45 to 2.73 Å, where Ca had 8 F at 2.35 Å.", "The defect's own relaxation in DD-RSH-CAM gained 0.49 eV at +3, 0.47 eV at +2, 0.21 eV at +1, 0.00 eV at 0, 0.03 eV at −1, 0.07 eV at −2, 0.08 eV at −3, 0.25 eV at −4 and 0.08 eV at −5.", "At a charge of −1 the defect can capture a hole from the valence-band top, which frees 9.16 eV. The atoms then move, by 3.2 amu^½ Å in mass-weighted distance, and give 2.13 eV to phonons, so the emission peaks at 7.04 eV. Of that relaxation, 0.72 eV is the correction for the cell's size, mostly for the ions' polarisation beyond it. The motion and its forces are only those within the cell. By the forces that set off that motion, the phonons' mean energy is 41 meV, and so the Huang–Rhys factor is 52. That makes the band 0.70 eV wide at half its height in the cold, and 0.86 eV at 300 K. The two states' parabolas cross 5.8 eV up, which is the classical barrier to capture without light. Any error in DD-RSH-CAM's gap passes into these energies. Stiff modes rule the phonons' mean energy, so the Huang–Rhys factor is a lower bound. This isn't the light of a transition within Rh's own d or f shells, which wasn't calculated. This hybrid's light, as it's calculated here, wasn't checked against measurement.", "Where Rh has a partly filled d or f shell, its levels are less sure, since its starting structures and spins come from semilocal functionals, and a hybrid too can misplace such a shell. That near the conduction-band bottom, and at so high a charge, (−4/−5) may not lie in the gap at all, given the error of the correction for the cell's size. At a charge of −5 the correction for the cell's size is 6.4 eV. It takes the charge as a point, and hasn't been tested here at so high a charge, so what rests on that state is less sure than usual. The search stops at a charge of −5, though the defect may have room for more electrons. So a level may be missing where the Fermi level is high.", "The charge −3 is stable by only 0.02 eV, which is within this method's error, so it may not be stable at all. In the study in r²SCAN, the last hole at a charge of +3 is bound hardly more deeply, if at all, than one that traps itself in the perfect crystal, which gains 1.76 eV with its self-interaction avoided. So it may belong or pass to the host, and that charge may not be stable. In our tests on seven alkali halides, DD-RSH-CAM's gap was within 0.45 eV of the measured one in five, and 0.8 and 1.3 eV too wide in the two fluorides. So this gap may be too wide, and levels may lie nearer one edge or both than is given."]}, "run_times": ["HSE06 single point, with a search for lower states, in our DFT code, 2 runs (60 atoms): 194 to 239 s each on 8 vCPUs (AMD EPYC).", "HSE06 relaxation, with a search for lower states, in our DFT code, 11 runs (60 atoms): 82 to 1,658 s each on 8 vCPUs (AMD EPYC, Intel Xeon).", "HSE06 band edges of the host in our DFT code (3 atoms): 7 s on 16 vCPUs (AMD EPYC).", "DD-RSH-CAM single point, with a search for lower states, in our DFT code, 2 runs (60 atoms): 270 to 656 s each on 8 vCPUs (AMD EPYC).", "DD-RSH-CAM relaxation, with a search for lower states, in our DFT code, 11 runs (60 atoms): 139 to 5,726 s each on 8 vCPUs (AMD EPYC, Intel Xeon).", "DD-RSH-CAM band edges of the host in our DFT code (3 atoms): 8 s on 16 vCPUs (AMD EPYC).", "HSE06 single point of a reference in our DFT code, 2 runs (1 atoms): 13 to 18 s each on 8 vCPUs (AMD EPYC).", "r²SCAN single point, with a search for lower states, in our DFT code, 9 runs (60 atoms): 30 to 190 s each on 8 vCPUs (AMD EPYC, Intel Xeon).", "r²SCAN single point of a reference in our DFT code, 2 runs (1 atoms): 3 to 7 s each on 8 vCPUs (AMD EPYC, Intel Xeon).", "G₀W₀ of the host in our DFT code (3 atoms): 6 s on 16 vCPUs (AMD EPYC).", "G₀W₀ of a doped supercell in our DFT code, 4 runs (60 atoms): 69 to 238 s each on 16 vCPUs (Intel Xeon)."]}